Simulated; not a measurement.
{"formula": "Li3Ce3HfSe8", "space_group": "R-3m", "property": "magnetic ordering temperature, exchange couplings and magnons", "method": {"name": "r²SCAN+rVV10 fit to collinear orders' energies, with a classical Monte Carlo", "program": "The DFT code and UppASD 6.0.2", "known_error": "Our tests had too few crystals with such spins to give its error."}, "notes": ["These values belong to the calculated collinear order, which may well not be the real one, and another order would have others.", "The couplings are from the energies of collinear orders, with the relaxed crystal held. 14 runs were made, in cells of up to 30 atoms. The k-meshes have 24 to 64 points.", "The Curie–Weiss temperature is much rougher than an ordering temperature, and can have the wrong sign where couplings compete.", "With the same couplings, quantum spins S would have mean-field and Curie–Weiss temperatures (S + 1)/S times as large as these classical ones.", "The remaining notes are on the crystal's structure and ground state.", "r²SCAN leaves the 4f electron of trivalent Ce at the Fermi level, which can make an insulator a metal. A partly filled 4f shell has several states in r²SCAN, and a calculation can end in one that is up to 0.1 eV per atom above the lowest.", "Beside the open 4f shell of trivalent Ce, Eu or Yb, the gap in r²SCAN+rVV10 usually opens at the 4f levels, and was 4 to 8 times too narrow in our tests on five oxides.", "r²SCAN+rVV10 can choose the wrong magnetic order, or give one to a crystal that really has none."], "caution": "Some of these results are doubtful; see the notes after them.", "structure": {"cell": {"a": 8.335, "c": 19.123}, "sites": [["Li", "9d", 0.5, 0, 0.5], ["Ce", "9e", 0.5, 0, 0], ["Hf", "3a", 0, 0, 0], ["Se", "6c", 0, 0, 0.2457], ["Se", "18h", 0.1522, 0.8478, 0.0822]], "relaxed_in": "r²SCAN+rVV10", "starting_structure": "a calculated one from the Alexandria database"}, "values": {"curie_temperature_K": null}, "ground_state": {"method": "r²SCAN+rVV10", "program": "dft", "energy_above_hull_meV_per_atom": 36, "magnetic_order": "ferromagnetic", "kind_of_order_is_decided_in_this_method": false}, "notes_on_the_results": {"notes": ["Those differ slightly, which adds to the error of any difference between the runs, and can by itself fail a check.", "The fit is too poor for any of the figures below to be given as a value. Such a misfit comes from couplings of more than two spins, from orbitals that are filled differently in different orders, or from longer couplings than could be fitted.", "They are fitted to E = −Σ J e·e over pairs of unit vectors, so a positive J favours parallel spins. There are 7 couplings, out to 8.3 Å, which take in those of longer bonds. Of the couplings, 5 are too small to tell from none, and taken as none. The fit misses the energies by 0.19 meV per spin, where those energies span 0.99 meV per spin. The spins are Ce 1.0 μB, by the orders' net moments. Spin–orbit coupling is left out, and the functional describes the f moments of Ce badly, so what follows may be far from the truth.", "The chief couplings in meV, each with the first atom's number of such neighbours: Ce–Ce +0.15 (4 at 7.22 Å), −0.42 (2 at 8.34 Å).", "All of one atom's couplings add up to: Ce −0.25 meV.", "Cooled in UppASD, the model ends in a spiral or canted state, 0.68 meV per spin below this order. In that state the Ce–Ce pairs at 7.22 Å that are parallel in this order have a mean cosine of +0.52, and the Ce–Ce pairs at 8.34 Å that are parallel in this order have a mean cosine of −0.96.", "In a classical Monte Carlo (UppASD) the cooled state orders at 1.3 K, against 4.4 K in mean field. That state isn't the collinear order that was calculated. In one direction its order has next to no stiffness, since its layers or chains are hardly coupled or since couplings cancel, and a lone layer or chain of such spins never quite orders. So the Monte Carlo's figure is only an estimate: the temperature at which the order spreads across the finite sample that was simulated, or across one of its layers. Whether and where the real crystal orders would depend on its anisotropy and on quantum fluctuations, which are left out. The Curie–Weiss temperature is −0.96 K for these classical spins.", "The remaining notes are on the crystal's structure and ground state.", "The magnetic order is undecided, since the lowest states are too close to rank with confidence.", "The gap depends on the order: in r²SCAN+rVV10 and on the same k-points, another state, with opposed spins and no net moment, has a gap that is 0.06 eV wider."]}, "run_times": {"this_property": ["r²SCAN+rVV10 single point, 11 runs (spin-polarised): from 76 s (30 atoms, 36 k-points) to 10 min (30 atoms, 30 k-points) on 16 vCPUs, summing to 55 min.", "r²SCAN+rVV10 single point (15 atoms, 4×4×4 k-mesh, spin-polarised): 4.6 min on 4 vCPUs (Intel Xeon).", "r²SCAN+rVV10 single point, 2 runs (30 atoms, spin-polarised): 48 s (24 k-points) and 88 s (30 k-points) on 16 vCPUs (Intel Xeon).", "UppASD, classical Heisenberg Monte Carlo temperature scan with the model's ground state (3 spins and 9 couplings per cell, supercells of some thousands of spins): 2.0 min on 16 vCPUs (Intel Xeon).", "Together these used 16 vCPU-hours."]}}